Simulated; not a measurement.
{"formula": "BaY2Ga6", "space_group": "P6/mmm", "property": "Bader charges", "method": {"name": "r²SCAN, with Bader's analysis of the density", "program": "our DFT code", "known_error": "In our tests on over 100 crystals, our DFT code's and VASP's mean charges of an element differed by 0.01 e in the median, and by about 0.3 e at most, in perchlorates, where our DFT code's match a calculation with all the electrons."}, "notes": ["A Bader charge is not an oxidation state: in a salt it's usually smaller, and in an alloy it also counts how the atoms share the space.", "Our own script averages the atoms' charges, and gives any maximum of the density on a bond between two like atoms of a non-metal or metalloid to those atoms.", "Electrons between the atoms, as in an electride, count as an atom's unless the density has a maximum there."], "structure": {"cell": {"a": 7.4, "c": 4.423}, "sites": [["Ba", "1a", 0, 0, 0], ["Y", "2c", "1/3", "2/3", 0], ["Ga", "6k", 0.3388, 0, 0.5]], "relaxed_in": "r²SCAN", "starting_structure": "a calculated one from the Alexandria database"}, "values": {"mean_charges_e": {"Ba": 1.16, "Y": 1.67, "Ga": -0.75}, "mean_basin_volumes_Å3": {"Ba": 25.1, "Y": 18.6, "Ga": 24.6}}, "ground_state": {"method": "r²SCAN", "program": "our DFT code", "energy_above_hull_meV_per_atom": 81, "magnetic_order": "none"}, "run_times": {"this_property": ["Our DFT code, r²SCAN single point with Bader charges (9 atoms, 539 k-points): 35 s on 4 vCPUs (Intel Xeon)."]}}